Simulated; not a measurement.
{"formula": "Tl2PbCr2O8", "space_group": "R-3m", "property": "relaxed structure and formation energy", "method": {"name": "r²SCAN", "program": "dft", "known_error": "On layered and molecular crystals in our tests, it missed measured formation enthalpies by 0.09 eV per atom on average, and without dispersion forces made volumes 4% too large. Its competing phases and elements may have used any of our builds. Put on one zero, their energies agreed within 0.13 meV per atom in nine of ten, but about one magnetic run in fifty ended in another state."}, "notes": ["A learned potential took the relaxation's first steps, and DFT finished it. No distortion of lower symmetry was looked for, except any that an order of spins or orbitals brings, so the crystal may be unstable against one.", "The values with spin–orbit coupling rest on a further run, with no atom moved. All the others leave it out. In our tests on four compounds of Pb, formation energies lay 0.12 eV per atom below measured enthalpies on average without the coupling, and 0.03 below with it.", "The hull is built from a list of measured and predicted phases of these elements, in the same method. Most of those were relaxed by a learned potential and then loosely by DFT, which in a few left the potential's cell as it was.", "In our tests the cohesive energies of 22 transition metals missed by 0.4 eV per atom on average, and a compound carries its elements' errors in proportion.", "Without spin–orbit coupling, which lowers free atoms of Tl, Pb, Bi and Po, the cohesive energy is too high.", "A label such as O1 counts that element's sites, in the structure's order.", "Our list of phases has no other structure of this formula, so none was compared.", "The gap in r²SCAN is typically 20 to 30% too narrow, by our tests.", "With spin–orbit coupling a gap in r²SCAN is usually too narrow, so it needn't be nearer the real one than the gap without."], "structure": {"cell": {"a": 5.747, "c": 21.72}, "sites": [["Tl", "6c", 0, 0, 0.2008], ["Pb", "3a", 0, 0, 0], ["Cr", "6c", 0, 0, 0.3959], ["O", "6c", 0, 0, 0.3211], ["O", "18h", 0.1569, 0.8431, 0.5794]], "relaxed_in": "r²SCAN", "before_relaxation": {"source": "a calculated one from the Materials Cloud three-dimensional crystals database, as copied in the data set Massive Atomic Diversity", "space_group": "R-3m", "cell": {"a": 5.716, "c": 21.436}, "sites": [["Tl", "6c", 0, 0, 0.1998], ["Pb", "3a", 0, 0, 0], ["Cr", "6c", 0, 0, 0.3963], ["O", "6c", 0, 0, 0.3206], ["O", "18h", 0.1582, 0.8418, 0.5785]]}}, "values": {"formation_energy_eV_per_atom": -1.65, "energy_above_hull_meV_per_atom": 0, "cohesive_energy_eV_per_atom": 4.47, "band_gap_eV": 2.27, "gap_is_direct": false, "least_direct_gap_eV": 2.54, "density_g_per_cm3": 6.8, "volume_Å3_per_atom": 15.93, "magnetic_order": "none", "formation_energy_with_spin_orbit_eV_per_atom": -1.593, "band_gap_with_spin_orbit_eV": 2.11, "least_direct_gap_with_spin_orbit_eV": 2.35, "dimensions_of_bonding": 2, "is_polar": false, "nearest_neighbours_Å": {"Cr–O": 1.62, "Pb–O": 2.58, "Tl–O": 2.61}, "neighbours": {"Tl": "10 O (1 at 2.61, 3 at 3.03 and 6 at 3.04 Å)", "Pb": "6 O at 2.58 Å", "Cr": "4 O (1 at 1.62 and 3 at 1.65 Å) [CrO₄ tetrahedron]", "O1": "1 Cr at 1.62 Å and 1 Tl at 2.61 Å (Cr–O–Tl 180°)", "O2": "1 Cr at 1.65 Å, 1 Pb at 2.58 Å (Cr–O–Pb 114°) and 3 Tl (1 at 3.03 and 2 at 3.04 Å)"}, "shortest_distances_of_other_pairs_Å": {"Pb–Cr": 3.59, "Tl–Tl": 3.63, "Tl–Cr": 3.65}, "lowest_mixture_of_other_formulas": [{"formula": "Tl2CrO4", "space_group": "C2/m", "share_of_atoms": 0.538, "formation_energy_eV_per_atom": -1.543, "structure_is_from": "the Materials Project"}, {"formula": "PbCrO4", "space_group": "P2_1/c", "share_of_atoms": 0.462, "formation_energy_eV_per_atom": -1.765, "structure_is_from": "the Materials Project"}], "energy_above_that_mixture_meV_per_atom": -5}, "notes_on_the_results": {"notes": ["Through its 10 O, Tl shares faces with 3 Tl and 1 Pb, edges with 3 Pb and 3 Cr, and corners with 6 Tl and 4 Cr. Through its 6 O, Pb shares faces with 2 Tl, edges with 6 Tl, and corners with 6 Cr. Through its 4 O, Cr shares edges with 3 Tl, and corners with 4 Tl and 3 Pb.", "The strongest bonds, judged by their lengths, form layers, and the shortest contact between those is Tl–O at 3.03 Å.", "The formation energy is relative to hcp Tl, fcc Pb, antiferromagnetic bcc Cr and O₂ molecules.", "The relaxed crystal is itself among the listed phases, one from our own calculations.", "No moments survive from a start with parallel spins.", "The band gap is indirect, from the zone-boundary point k = (0, 0.5, 1) to Γ. The least direct gap lies at the zone-boundary point k = (0, 0, 1.5). Here k is in the reciprocal axes of the conventional cell."]}, "run_times": {"relaxation_and_ground_state": ["r²SCAN single point, 2 runs (13 atoms): 5 s (36 k-points) and 7 s (50 k-points, spin-polarised) on 4 vCPUs (AMD EPYC).", "r²SCAN relaxation (13 atoms, 50 k-points, 9 steps): 10 s on 4 vCPUs (AMD EPYC).", "r²SCAN relaxation (13 atoms, 196 k-points, 2 steps): 9 s on 16 vCPUs (AMD EPYC).", "r²SCAN single point with band energies, 2 runs (13 atoms, 50 k-points): 6 s (bands at 26 k-points) and 8 s (bands at 49 k-points) on 4 vCPUs (AMD EPYC).", "r²SCAN+SOC single point with band energies, 2 runs (13 atoms, 36 k-points): 9 s (with a search for the band edges over many further k-points) and 10 s (bands at 10 k-points) on 16 vCPUs (AMD EPYC).", "Together these used 9.9 vCPU-minutes."]}}